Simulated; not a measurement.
{"formula": "Ti3Cu2Au2", "space_group": "I4/mmm", "property": "plasma frequency and Fermi velocity", "method": {"name": "r²SCAN", "program": "The DFT code and BoltzTraP2 26.3.1", "known_error": "In our tests on 28 metals, its plasma frequencies missed the measured ones by 13% in the median and were mostly too high, most of all in the magnets Fe and FeSn, at 1.7 and 2.6 times the measured."}, "notes": ["BoltzTraP2 interpolated the bands from 264 irreducible k-points. The sums over the Fermi surface are at 300 K, without spin–orbit coupling. The plasma frequency is Drude's, unscreened. All electrons are taken to have one mean free path λ, which isn't calculated. Correlations that make electrons heavier are left out.", "These are the figures of the magnetic order that is given, and can change much with that order.", "The remaining notes are on the crystal's structure and ground state.", "r²SCAN can give a metal moments that are too large, or that the real one lacks, and can choose the wrong order."], "caution": "The crystal's structure or ground state is in some doubt; see the notes after the results.", "values": {"plasma_frequency_eV": 3.27, "rms_fermi_velocity_1e5_m_per_s": 4.27, "resistivity_times_mean_free_path_1e-16_ohm_m2": 20.2, "lowest_plasma_frequency_eV": 2.19, "highest_plasma_frequency_eV": 3.69, "resistivity_times_mean_free_path_along_best_axis_1e-16_ohm_m2": 15.9, "resistivity_times_mean_free_path_along_worst_axis_1e-16_ohm_m2": 44.7}, "structure": {"cell": {"a": 3.24, "c": 20.338}, "sites": [["Ti", "2a", 0, 0, 0], ["Ti", "4e", 0, 0, 0.2911], ["Cu", "4e", 0, 0, 0.4354], ["Au", "4e", 0, 0, 0.1358]], "relaxed_in": "r²SCAN", "starting_structure": "a calculated one, made by putting other elements into a structure from the Materials Project or the Crystallography Open Database and relaxing it with the learned potential PET-OMat"}, "ground_state": {"method": "r²SCAN", "program": "dft", "energy_above_hull_meV_per_atom": 0, "magnetic_order": "antiferromagnetic", "kind_of_order_is_decided_in_this_method": false}, "notes_on_the_results": {"notes": ["The plasma frequency is 3.69 eV in the ab plane and 2.19 along c, with a root mean square of 3.27. On their own k-mesh, these sums have 0.34 states per eV and atom at the Fermi level.", "The resistivity times λ is 15.9 × 10⁻¹⁶ Ω m² in the ab plane and 44.7 along c, with a harmonic mean of 20.2.", "The remaining notes are on the crystal's structure and ground state.", "The magnetic order is undecided, since the lowest states are too close to rank with confidence."]}, "run_times": {"this_property": ["r²SCAN single point with band energies, 5 runs (14 atoms, 512 k-points, spin-polarised): from 30 s (bands at 56 k-points) to 72 s (bands at 320 k-points) on 16 vCPUs (AMD EPYC), summing to 4.0 min.", "BoltzTraP2, band interpolation and Boltzmann transport, 3 runs (14 atoms, 14 bands): from 4 s (56 irreducible k-points) to 7 s (264 irreducible k-points) on 4 vCPUs (AMD EPYC), summing to 15 s.", "Together these used 65 vCPU-minutes."]}}